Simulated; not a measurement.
{"property": "core-level binding energies and their shifts (XPS)", "surface": "α-cristobalite SiO₂(101) with 4.9 NH₂ per nm²", "species": "What this step leaves on the surface.", "step": "First ligand exchange, on α-cristobalite SiO₂(101) with 4.9 NH₂ per nm²: Sn(NMe₂)₄ binds at N–H and loses NMe₂ as HNMe₂", "equation": "N–H* + Sn(NMe₂)₄ → N–Sn(NMe₂)₃* + HNMe₂", "notation": "A star marks what is bound to the surface. NMe₂ is dimethylamido.", "molecules": ["Sn(NMe₂)₄, tetrakis(dimethylamido)tin (TDMASn)", "HNMe₂, dimethylamine"], "structure_from": "r²SCAN+rVV10 in our DFT code relaxed it, after a search with a learned potential. In that functional the step's energy is -0.79 eV, where a negative one is downhill. That doesn't show that the step occurs, and the product may have lower forms.", "series": ["Core levels after a step on several surfaces: Sn(NMe₂)₄ binds at X–H and loses NMe₂ as HNMe₂, changing the surface", "Core levels after a step on α-cristobalite SiO₂(101) with 4.9 NH₂ per nm²: M(NMe₂)₄ binds at N–H and loses NMe₂ as HNMe₂, changing the central atom M"], "slab": "The slab was cut from the bulk crystal, with two sheets of tetrahedra. Its lowest layers are held at the bulk's places, and their cut bonds are capped with H. Its top was annealed with the learned potential PET-MAD-S 1.6, and r²SCAN+rVV10 then chose among several forms. Here its cell has 56 O, 32 Si, 11 N, 41 H, Sn and 6 C in all, on 1.63 nm², which makes 0.61 of the added species per nm². Its top sheet keeps the crystal's tilts. In r²SCAN+rVV10 another pattern of tilts is lower, by 9 meV for each NH₂. The clean face is metastable, as a rearranged form of a slab of 120 atoms lies about 0.1 eV lower in r²SCAN+rVV10.", "definition": "A binding energy is the energy that takes one electron out of that atom's core shell, with the other electrons relaxed and the nuclei held, as in the main line of an X-ray photoelectron spectrum (XPS). It counts from the clean face's vacuum level, with the substrate's own lines held where they are on the clean face, as spectra are aligned in practice. A measured spectrum counts from the sample's Fermi level, and so lies several eV lower, so it's the distances between the lines here, the substrate's included, that compare with one. A shift is this line less the other, so that a positive one is a higher binding energy. Its initial-state part is the change in the depth of the shell's Kohn–Sham level without a hole, and its final-state part is the rest, which is negative where the hole is better screened. Satellites, multiplets and vibrations are left out.", "method": "Plane-wave PAW DFT in VASP 6.6.1, in r²SCAN, HSE06 and PBEsol, all on that one structure, with a cutoff of 450 eV, real-space projectors, Gaussian smearing of 0.05 eV, the Γ point, and the Coulomb kernel cut off across the vacuum. The PAW files are O, Si_GW, N_GW, H, Sn_d and C. Each energy is the difference of two self-consistent total energies, with and without the hole (ΔSCF). The hole is spherical and has no spin, and the rest of the core is frozen. The runs have no spin. The electron leaves the slab. Our own classical correction turns the thin slab, with a hole in every cell, into a thick solid with one hole. It treats the hole as a charge in a layered dielectric (after Komsa and Pasquarello, Phys. Rev. Lett. 110, 095505, 2013), whose permittivity is the slab's own answer to a field in r²SCAN. With a hole the bands' fillings are held, with few or no empty bands, so VASP's warnings of too few bands and of their order are expected. The energy is minimised until a step gains under 3 meV, or for at most 16 steps (twice, if those still gain over 30), in PBEsol from the ground state's orbitals, and then in each other functional from the last one's. That aims at the state which grows out of the ground state, though where the hole pulls an empty level down, electrons can drift into it. Charges are Bader's, from critic2, and count the hole's own. They're only a rough guide to a shift, since a hole makes its atom's basin swell, and the border between two atoms of one element moves easily. So a species' gain of Bader electrons overstates what the hole draws from the slab, most of all where its atom is bonded to the surface. A bond here is a distance within about 0.4 Å of the sum of two covalent radii.", "scale": "The calculation gives only differences, so each functional is made to match one measured line of each element, which no shift depends on: Sn 3d5/2 at 484.9 eV from the Fermi level in white tin (as given by the X-Ray Data Booklet), with HSE06 made to match r²SCAN on SnMe4 gas instead; N 1s at 405.52 eV in NH3 gas (as given by Jana and Herbert, 2023); C 1s at 290.84 eV in CH4 gas (as given by Wang and Chong, 2025); O 1s at 539.9 eV in H2O gas (as given by Ozaki et al., 2016); Si 2p3/2 at 107.1 eV in SiH4 gas (our estimate from the 107.3 eV that Ozaki et al., 2016 give for Si 2p, which we take for the doublet's centre). ", "known_errors": "Our lab check was on OH, water and small molecules on oxides, half of them on TiO₂. r²SCAN missed 14 measured shifts between two lines of one element in one sample by 0.30 eV on average, or 11% of their mean size (HSE06 by 0.31 eV and PBEsol by 0.29 eV), and by 1.1 at most, and had the right sign in 14 of the 14 of 0.2 eV or more. It missed 4 distances between lines of unlike elements by 0.34 eV on average, or 0.16% (HSE06 by 0.26 eV and PBEsol by 0.53 eV), and by 0.5 at most. That met our own marks. It had no case like this one, with such a species on this sort of substrate, so these values' errors may be larger. The scale of Sn is set in a metallic crystal, and carries over to other materials less well. On such scales r²SCAN's binding energies of gases were off from measurements by -0.1 to +0.1 eV for Sn, -1.2 to -0.3 eV for Ti, -1.1 to -0.3 eV for Cr, +0.3 to +0.4 eV for Fe and +0.2 to +0.9 eV for Co (at most 0.3%), and no other element was tested. A distance between such a line and another element's has that error too, and shifts between like compounds should be surer. On the molecules by which we chose the PAW files, r²SCAN's shifts differed on average from those of all-electron PySCF, whose whole core relaxes, by 0.03 eV for Sn (1%; 5 molecules; 0.17 eV in the final-state part alone), 0.04 eV for N (1%; 8 molecules; 0.02 eV in the final-state part alone), 0.05 eV for C (1%; 10 molecules; 0.03 eV in the final-state part alone), 0.03 eV for O (2%; 8 molecules; 0.05 eV in the final-state part alone) and 0.18 eV for Si (7%; 6 molecules; 0.11 eV in the final-state part alone). In tests on a few insulators and semiconductors, a line moved by 0.03 eV on average and 0.16 at most with the holes twice as far apart, at the same coverage (21 holes, in PBEsol); by 0.03 eV on average and 0.10 at most with a thicker slab (9 holes, in PBEsol); by 0.01 eV on average and 0.08 at most with a finer k-mesh (15 holes, in PBEsol); by 0.03 eV on average and 0.13 at most with a cutoff of 600 eV and exact projectors (9 holes, in r²SCAN). Between our thin slabs of one compound, the distance of the substrate's own lines from each other varies by up to about 0.4 eV (0.7 in SrTiO₃). No shift of a surface species from a free molecule was checked against measurements, and such a one also has the error of the face's vacuum level. The lines are for this coverage, and include the field of the species in the other cells. In three PBEsol tests outside metals, a quarter of the coverage moved a line by 0.14 to 0.37 eV, or 14 to 27% of the species' change to the vacuum level. A line also depends on its structure: bonds 0.02 Å shorter moved one molecule's Hf 4f by 0.22 eV.", "substrate": {"about": "Its own lines are of a hole on one atom near the clean slab's middle, which is only 4 Å under its outermost atoms, moved by their initial-state shifts to the mean of that element's atoms there.", "binding_energy_eV": {"Si 2p3/2": {"r²SCAN": 107.02, "HSE06": 107.04, "PBEsol": 106.8}, "O 1s": {"r²SCAN": 536.35, "HSE06": 536.3, "PBEsol": 536.35}}, "electronic_permittivity_in_the_slab's_middle_in_r²SCAN": 2.2, "change_of_the_vacuum_level_from_the_clean_face's_in_r²SCAN_eV": 0.31}, "lines": [{"line": "Sn 3d5/2", "atom": "Sn1", "which_is": "Sn in C6H18N3Sn, bonded to 3 N, and to N of the surface", "atoms_like_it_with_itself": 1, "bond_lengths_ang": {"N": [2.03, 2.03, 2.05], "surface N": [2.04]}, "height_over_the_clean_face's_outermost_heavy_atom_ang": 1.7, "binding_energy_eV": {"r²SCAN": 490.74, "HSE06": 490.83, "PBEsol": 490.56}, "shifts": [{"from": "free Sn(NMe2)4's Sn bonded to 4 N", "eV": {"r²SCAN": -0.73, "HSE06": -0.76, "PBEsol": -0.77}, "initial-state_part_in_r²SCAN_eV": -0.19, "final-state_part_in_r²SCAN_eV": -0.54}], "in_r²SCAN": {"bader_charge_without_and_with_the_hole_e": [2.1, 2.31], "species'_gain_of_bader_electrons_with_the_hole": 0.2, "correction_for_the_hole's_images_already_included_eV": 2.25}}, {"line": "N 1s", "atom": "N2", "which_is": "N in C6H18N3Sn, bonded to 2 C and Sn", "atoms_like_it_with_itself": 3, "bond_lengths_ang": {"C": [1.45, 1.45], "Sn": [2.03]}, "height_over_the_clean_face's_outermost_heavy_atom_ang": 1.9, "binding_energy_eV": {"r²SCAN": 402.51, "HSE06": 402.57, "PBEsol": 402.64}, "shifts": [{"from": "free Sn(NMe2)4's N bonded to 2 C and Sn", "eV": {"r²SCAN": -0.87, "HSE06": -0.88, "PBEsol": -0.91}, "initial-state_part_in_r²SCAN_eV": -0.29, "final-state_part_in_r²SCAN_eV": -0.58}], "in_r²SCAN": {"bader_charge_without_and_with_the_hole_e": [-1.27, -1.18], "species'_gain_of_bader_electrons_with_the_hole": 0.13, "range_of_the_like_atoms'_initial-state_shifts_from_this_one_eV": [-0.07, 0.11], "correction_for_the_hole's_images_already_included_eV": 2.24}}, {"line": "C 1s", "atom": "C3", "which_is": "C in C6H18N3Sn, bonded to 3 H and N", "atoms_like_it_with_itself": 6, "bond_lengths_ang": {"H": [1.09, 1.1, 1.11], "N": [1.45]}, "height_over_the_clean_face's_outermost_heavy_atom_ang": 3.6, "binding_energy_eV": {"r²SCAN": 290.17, "HSE06": 290.19, "PBEsol": 290.12}, "shifts": [{"from": "free Sn(NMe2)4's C bonded to 3 H and N", "eV": {"r²SCAN": -0.8, "HSE06": -0.8, "PBEsol": -0.82}, "initial-state_part_in_r²SCAN_eV": -0.33, "final-state_part_in_r²SCAN_eV": -0.47}], "in_r²SCAN": {"bader_charge_without_and_with_the_hole_e": [0.39, -0.76], "species'_gain_of_bader_electrons_with_the_hole": 0.09, "range_of_the_like_atoms'_initial-state_shifts_from_this_one_eV": [-0.13, 0.13], "correction_for_the_hole's_images_already_included_eV": 2.39}}, {"line": "N 1s", "atom": "N4", "which_is": "surface N bonded to H and Si, and to Sn of the species", "atoms_like_it_with_itself": 1, "bond_lengths_ang": {"H": [1.03], "Si": [1.7], "species Sn": [2.04]}, "hydrogen_bonds": ["donated to N, 2.33 Å from the H"], "height_over_the_clean_face's_outermost_heavy_atom_ang": 0.0, "binding_energy_eV": {"r²SCAN": 401.79, "HSE06": 401.86, "PBEsol": 401.86}, "in_r²SCAN": {"bader_charge_without_and_with_the_hole_e": [-1.76, -1.46], "correction_for_the_hole's_images_already_included_eV": 2.13}}], "agreement_of_the_functionals": {"shifts_whose_sign_they_agree_on": 3, "shifts_whose_sign_they_disagree_on": 0, "their_mean_span": "0.03 eV, or 4% of the shifts' mean size"}, "clean_face's_top_atoms'_binding_energies_in_r²SCAN_eV": ["N bonded to 2 H and Si, 0.0 Å deep: 403.10", "N bonded to 2 H and Si, 0.4 Å deep: 403.08"], "structure": {"about": "In Å, with z along the outward normal. The atoms with lines are numbered, and the rest of the species and the slab's nearest atoms follow.", "cell_ang": [[12.857, 0.0, 0.0], [-2.052, 12.692, 0.0], [0.0, 0.0, 23.0]], "atoms": ["Sn1 0.00 0.00 0.00", "N2 2.00 0.25 0.21", "C3 0.25 -2.28 1.89", "N4 -0.42 -0.94 -1.76", "C 2.51 1.61 0.25", "C 2.86 -0.64 -0.55", "H 1.86 2.24 0.86", "H 2.61 2.07 -0.75", "H 3.50 1.62 0.72", "H 3.85 -0.71 -0.06", "H 2.45 -1.65 -0.60", "H 3.02 -0.31 -1.59", "C -2.01 -1.72 1.32", "N -0.66 -1.22 1.49", "H -2.39 -2.11 2.27", "H -2.68 -0.91 1.01", "H -2.10 -2.53 0.57", "H -0.04 -2.67 2.87", "H 1.27 -1.88 1.98", "H 0.27 -3.13 1.18", "C -0.75 2.84 -0.62", "N -1.12 1.70 0.20", "C -1.47 2.11 1.55", "H -0.46 2.52 -1.63", "H 0.09 3.41 -0.18", "H -1.59 3.53 -0.72", "H -1.69 1.24 2.17", "H -2.37 2.75 1.53", "H -0.68 2.69 2.05", "H -1.41 -1.23 -1.73", "Si -0.12 -0.22 -3.27", "H 1.35 4.62 -1.30", "H -3.30 1.98 -1.08", "H -0.17 -3.43 -1.94", "H 5.04 1.41 -1.29", "O 1.19 0.75 -3.16", "O -2.53 3.93 -3.19", "O -1.39 0.70 -3.70", "H 3.96 -3.89 -0.96", "O 0.11 -1.34 -4.41", "H 2.41 -4.27 -1.47", "O 3.66 0.87 -4.03", "H -4.05 -1.82 -1.31", "O -0.05 4.05 -4.04", "N 3.38 -4.16 -1.74", "N -4.05 2.27 -1.69", "H 5.24 2.92 -1.95", "N 1.70 5.14 -2.10", "N 5.41 1.93 -2.08", "O 2.32 -2.53 -3.66", "H -0.34 -4.95 -1.29", "O 2.31 3.08 -3.73", "Si 2.19 1.53 -4.17"]}, "run_times": ["the ground state of a slab in VASP, in PBEsol and then r²SCAN and then HSE06, with its answer to a field (147 atoms): 1,046 s on 16 vCPUs (AMD EPYC).", "a core hole of a slab in VASP, in PBEsol and then r²SCAN and then HSE06, 4 runs (147 atoms): 778 to 1,299 s each on 16 vCPUs (AMD EPYC, Intel Xeon)."]}